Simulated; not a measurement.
{"formula": "Cu2B2SeS3", "space_group": "C2", "property": "spontaneous polarisation and its reversal", "method": {"name": "r²SCAN, with a search for a non-polar structure from which the Berry phase could be followed, at 0 K", "program": "The DFT code, with our own scripts for that search", "known_error": "The error of these figures isn't known, since our tests against measurement counted no such run."}, "notes": ["Of six far references that were found, DFT was given only the two that a learned potential, PET-OMat, chose after relaxing each itself. No value here is the potential's.", "The search can miss a real ferroelectric, as in our tests it did NaNO₂, which reverses by turning its groups.", "The remaining notes are on the crystal's structure and ground state.", "r²SCAN puts Cu's and Ag's filled d levels too high, so such a compound's gap is typically 0.6 to 1.1 eV too narrow, and can close."], "caution": "Some of these results are doubtful; see the notes after them.", "structure": {"cell": {"a": 10.436, "b": 5.014, "c": 5.116, "beta": 118.37}, "sites": [["Cu", "4c", 0.1335, 0, 0.8728], ["B", "4c", 0.1283, 0.5226, 0.3879], ["Se", "2a", 0, 0.3104, 0], ["S", "2b", 0, 0.7168, 0.5], ["S", "4c", 0.2499, 0.7674, 0.3059]], "relaxed_in": "r²SCAN", "starting_structure": "a calculated one from the Open Quantum Materials Database"}, "values": {"spontaneous_polarisation_μC_per_cm2": null, "switching_barrier_upper_bound_meV_per_atom": null, "polar_well_depth_upper_bound_meV_per_atom": null, "ideal_switching_field_upper_bound_MV_per_cm": null}, "ground_state": {"method": "r²SCAN", "program": "dft", "energy_above_hull_meV_per_atom": 21, "magnetic_order": "none"}, "notes_on_the_results": {"notes": ["This run failed a check, so its figures are only in these notes, as calculated, and aren't given as values. The non-polar structure that was found is so distant that, without a firm path to it, it says little of the polar well.", "No polarisation or barrier is given. The reference is a non-polar structure halfway to the reversed crystal, but it has no gap, or one under 0.15 eV, in r²SCAN (whose gaps are usually too narrow). Each atom is taken straight to a nearby place of its kind in the reversed copy, so routes on which a group turns far, and most on which layers slide, aren't tried.", "Relaxed with its symmetry held, the reference has space group C2/m, and came out 438 meV per atom above the crystal.", "With its own axes and origin, it has a = 10.692 Å, b = 4.732 Å, c = 5.189 Å and beta = 112.4°, with Cu at 4i (0.2582, 0, 0.2937), B at 4i (0.0591, 0, 0.6578), Se at 2a (0, 0, 0), S at 2d (0, 0.5, 0.5) and S at 4i (0.2401, 0, 0.7547).", "Another reference, in space group C222, lies 460 meV per atom above the crystal. It gives no polarisation, since it has no gap, or one under 0.15 eV, in r²SCAN (whose gaps are usually too narrow).", "The reference lies so high that it says little of how firmly the crystal is polar, and no depth is given for the polar well.", "The search found only far references, which take a large shear, or a shift of over 1.2 Å for some atom or 0.56 Å as a root mean square. A real crystal may well not switch by so long a route."]}, "run_times": {"this_property": ["The learned potential PET-OMat, screening of polarisation-switching paths (8 atoms, 6 paths): 28 s on 4 vCPUs (AMD EPYC).", "r²SCAN relaxation, 2 runs (8 atoms): 25 s (75 k-points, 15 steps) and 31 s (96 k-points, 13 steps) on 4 vCPUs (AMD EPYC).", "r²SCAN relaxation, 2 runs (8 atoms): 12 s (300 k-points, 6 steps) and 13 s (336 k-points, 7 steps) on 16 vCPUs (AMD EPYC).", "r²SCAN single point (8 atoms, 768 k-points): 9 s on 16 vCPUs (AMD EPYC).", "r²SCAN single point (8 atoms, 750 k-points): 41 s on 4 vCPUs (AMD EPYC).", "Together these used 17 vCPU-minutes."]}}